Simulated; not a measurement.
{"formula": "SrCr2SnO6", "space_group": "R3", "property": "electronic permittivity and Born charges", "method": {"name": "HSE06 perturbation theory, with the ions held, on the structure from r²SCAN+U (U = 1 eV on Cr), in its magnetic order", "program": "dft", "known_error": "In our tests of HSE06 on 15 magnetic insulators, beside four in which it gave no value or didn't finish, the electronic permittivity was typically 6% from the measured one, and no crystal's mean error was much over 10%, except in two compounds of Eu, whose values were 20 and 51% too high."}, "notes": ["The indices and the reflectance, at normal incidence, hold well below the gap and above the vibrations, and the polarisability is by Clausius and Mossotti's relation. A single permittivity is a mean over directions, and the single index and the reflectance follow from the mean electronic permittivity. The principal indices are listed lowest first, and the birefringence is their spread.", "Tensors have x along a and y in the plane of a and b, and a Born tensor is that of the atom at its site's listed position, with a row for each direction of the field. An element's sites are numbered in the structure's order.", "The structure's stability wasn't tested in HSE06.", "The values leave out spin–orbit coupling.", "The remaining notes are on the crystal's structure and ground state.", "In our tests on oxides, the gap in r²SCAN with a U missed measured ones by 0.5 eV on average, and was about as often too wide as too narrow.", "r²SCAN+U can choose the wrong magnetic order, or give one to a crystal that really has none."], "structure": {"cell": {"a": 5.349, "c": 13.913}, "sites": [["Sr", "3a", 0, 0, 0], ["Cr", "3a", 0, 0, 0.2347], ["Cr", "3a", 0, 0, 0.7384], ["Sn", "3a", 0, 0, 0.5318], ["O", "9b", 0.0336, 0.3331, 0.8151], ["O", "9b", 0.1134, 0.7613, 0.3072]], "relaxed_in": "r²SCAN+U (U = 1 eV on Cr)", "starting_structure": "a calculated one from the Alexandria database"}, "values": {"electronic_permittivity": 4.54, "refractive_index": 2.13, "principal_refractive_indices": [2.095, 2.147, 2.147], "birefringence": 0.052, "reflectance_below_the_gap": 0.13, "electronic_polarisability_Å3_per_formula_unit": 14.8, "electronic_permittivity_tensor": [[4.61, 0, 0], [0, 4.61, 0], [0, 0, 4.39]], "born_charges_e": [{"site": "Sr", "mean": 2.58, "tensor": [[2.7, 0.06, 0], [-0.06, 2.7, 0], [0, 0, 2.34]]}, {"site": "Cr1", "mean": 3.38, "tensor": [[3.65, -0.12, 0], [0.12, 3.65, 0], [0, 0, 2.85]]}, {"site": "Cr2", "mean": 3.52, "tensor": [[3.17, 0.02, 0], [-0.02, 3.17, 0], [0, 0, 4.2]]}, {"site": "Sn", "mean": 4.04, "tensor": [[4.16, 0.13, 0], [-0.13, 4.16, 0], [0, 0, 3.8]]}, {"site": "O1", "mean": -2.19, "tensor": [[-2.01, 0.01, 0.26], [0.04, -2.45, -0.68], [0.49, -0.8, -2.12]]}, {"site": "O2", "mean": -2.31, "tensor": [[-2.67, 0.48, -0.63], [0.51, -1.98, 0.51], [-0.59, 0.52, -2.28]]}]}, "ground_state": {"method": "r²SCAN+U", "program": "dft", "energy_above_hull_meV_per_atom": 97, "magnetic_order": "antiferromagnetic"}, "run_times": {"this_property": ["HSE06 single point (20 atoms, 25 k-points, spin-polarised): 47 s on 16 vCPUs (Intel Xeon).", "HSE06 DFPT permittivity and Born charges with their ground state (20 atoms, 25 k-points, further k-points of its own for the field's response, spin-polarised): 3.7 min on 32 vCPUs (Intel Xeon).", "Together these used 2.2 vCPU-hours."]}}